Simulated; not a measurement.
{"formula": "CsKPuBr6", "space_group": "Cc", "property": "orbital make-up of the electronic states", "method": {"name": "r²SCAN+U (U = 1 eV on Pu), with Löwdin's projections of the states", "program": "dft", "known_error": "We haven't tested it with a U on an f shell, and without a U another choice of orbitals often changes a share by 10 to 60% of itself, and typically moves a centre by 0.1 eV, or by 0.3 for an early metal's d and 0.7 for a metal's p."}, "notes": ["The DFT code projects the states on free atoms' orbitals, made orthogonal by Löwdin's method, and our own script averages over energy, so counts and shares are approximate.", "A shell's centre is the mean energy of the middle 80% of its filled states, over all its element's atoms, and its marks are the means around their 10% and 90% points. Its count includes its share of the bonds, so a formally empty shell has one too.", "Energies are from the valence-band top, and states are counted down to −12 eV, or −17 for Cs 5p, K 3p, Pu 6d and Br 4p. A shell may have gaps between its marks, so its centre is a mean and needn't be a level. Weight in a distant band can pull a mark far out, and the centre too.", "The U lowers the filled states of the shell that it acts on and raises the empty ones, so these figures depend on its size.", "In reality the 5f states of Pu are much changed by spin–orbit coupling and by correlation, which are left out, so their figures are only a rough guide.", "The shares of the highest filled and the lowest empty state are means over any states that are degenerate with them. Those within 0.3 eV can differ, since a flatter band nearby can outweigh that state.", "The rest of the states lies in shells that aren't named, such as most elements' outer s, or in no orbital, as between the atoms. Most metals' empty p shells aren't projected on, so their neighbours' counts and shares take in part of that weight.", "The empty d shell of Cs isn't projected on, so the other atoms' shares take in part of that weight.", "The d shell of Pu is wide enough to take in part of the neighbours' states, so its weight in the filled states can be too high.", "These states are calculated without spin–orbit coupling, which would split Br 4p and Cs 5p.", "The remaining notes are on the crystal's structure and ground state.", "With spin–orbit coupling a gap in r²SCAN+U is usually too narrow, so it needn't be nearer the real one than the gap without.", "r²SCAN+U can choose the wrong magnetic order, or give one to a crystal that really has none."], "caution": "The crystal's structure or ground state is in some doubt; see the notes after the results.", "values": {"filled_shells": {"Cs 5p": {"electrons_per_atom": 6.0, "centre_eV": -6.51, "lower_mark_eV": -6.6, "upper_mark_eV": -6.5}, "K 3p": {"electrons_per_atom": 6.0, "centre_eV": -12.38, "lower_mark_eV": -12.4, "upper_mark_eV": -12.3}, "Pu 6d": {"electrons_per_atom": 2.3, "centre_eV": null, "lower_mark_eV": null, "upper_mark_eV": -1.4}, "Pu 5f": {"electrons_per_atom": 4.9, "centre_eV": -1.67, "lower_mark_eV": -2.2, "upper_mark_eV": -0.4}, "Br 4p": {"electrons_per_atom": 5.4, "centre_eV": -1.16, "lower_mark_eV": -2.2, "upper_mark_eV": -0.3}}, "shares_within_0.3_eV_of_the_valence_band_top_percent": {"Br 4p": 90, "Pu 5f": 9, "the rest": 1}, "shares_within_0.3_eV_of_the_conduction_band_bottom_percent": {"Pu 5f": 81, "Br 4p": 17, "the rest": 2}, "shares_of_the_highest_filled_state_percent": {"Br 4p": 70, "Pu 5f": 28, "the rest": 1}, "shares_of_the_lowest_empty_state_percent": {"Pu 5f": 92, "Br 4p": 7, "the rest": 1}, "other_spins_edge_below_the_valence_band_top_eV": 0.14, "other_spins_edge_above_the_conduction_band_bottom_eV": 1.19, "top_and_bottom_have_opposite_spins": false}, "structure": {"cell": {"a": 7.795, "b": 13.727, "c": 12.638, "beta": 90.15}, "sites": [["Cs", "4a", 0, 0.0032, 0], ["K", "4a", 0.005, 0.3289, 0.2794], ["Pu", "4a", 0.0026, 0.3376, 0.8654], ["Br", "4a", 0.0585, 0.1676, 0.7527], ["Br", "4a", 0.219, 0.1076, 0.2473], ["Br", "4a", 0.2213, 0.4513, 0.7452], ["Br", "4a", 0.2676, 0.2722, 0.9926], ["Br", "4a", 0.2795, 0.2622, 0.4958], ["Br", "4a", 0.4667, 0.0047, 0.9849]], "relaxed_in": "r²SCAN+U (U = 1 eV on Pu)", "starting_structure": "a calculated one from the Alexandria database"}, "ground_state": {"method": "r²SCAN+U", "program": "dft", "energy_above_hull_meV_per_atom": 18, "magnetic_order": "ferromagnetic", "kind_of_order_is_decided_in_this_method": false}, "notes_on_the_results": {"notes": ["Part of Pu 6d lies far down, among the s bands, which pull its lower mark down to −13.4 eV, and can pull its centre too, which comes out at −3.99 eV, so neither is given as a value.", "The highest energy at which Cs 5p holds most of the states is −6.43 eV, and the next band begins 3.60 eV above that. The highest energy at which K 3p holds most of the states is −12.33 eV, and the next band begins 5.75 eV above that.", "The remaining notes are on the crystal's structure and ground state.", "The crystal's relaxation moved far from the starting structure.", "The crystal's relaxation began in space group P-31c with 18 atoms in the primitive cell, and didn't keep that symmetry.", "The ground state's moments on plutonium are the spins alone, without the orbital moments that spin–orbit coupling brings. The real moments on plutonium, and their order, may be quite different, or they may vanish.", "The magnetic order is undecided, since the lowest states are too close to rank with confidence. The spins lie 7.7 Å or more apart and hardly couple, so they would be paramagnetic at all but the lowest temperatures.", "The electrons with a U may settle in several states, and this is the lowest that a search found in this cell. An order of f orbitals can distort a crystal far more here than it really does."]}, "run_times": {"this_property": ["r²SCAN+U single point with density of states (18 atoms, 48 k-points, 320-point k-mesh for the density of states, spin-polarised): 4.7 min on 16 vCPUs (Intel Xeon)."]}}